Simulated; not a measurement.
{"formula": "BaBiBS4", "space_group": "C2/m", "property": "Bader charges", "method": {"name": "r²SCAN, with Bader's analysis of the density", "program": "our DFT code", "known_error": "In our tests on over 100 crystals, our DFT code's and VASP's mean charges of an element differed by 0.01 e in the median, and by about 0.3 e at most, in perchlorates, where our DFT code's match a calculation with all the electrons."}, "notes": ["Sites are numbered by element in the order of the structure's list, and are given only where an element's atoms differ by 0.05 e or more.", "A Bader charge is not an oxidation state: in a salt it's usually smaller, and in an alloy it also counts how the atoms share the space.", "Our own script averages the atoms' charges, and gives any maximum of the density on a bond between two like atoms of a non-metal or metalloid to those atoms.", "The values leave out spin–orbit coupling.", "The remaining notes are on the crystal's structure and ground state.", "Without spin–orbit coupling, the gap in r²SCAN of a compound of Pb, Bi or Po can be far wider than the real one, as it is in PbTe and Bi₂Te₃.", "With spin–orbit coupling a gap in r²SCAN is usually too narrow, so it needn't be nearer the real one than the gap without."], "structure": {"cell": {"a": 15.172, "b": 6.268, "c": 7.675, "beta": 101.29}, "sites": [["Ba", "4i", 0.1806, 0, 0.1902], ["Bi", "4i", 0.4516, 0, 0.2419], ["B", "4i", 0.1041, 0, 0.6558], ["S", "4i", 0.0348, 0, 0.8199], ["S", "4i", 0.3397, 0, 0.9545], ["S", "8j", 0.1395, 0.2478, 0.5707]], "relaxed_in": "r²SCAN", "starting_structure": "a measured one from the Crystallography Open Database"}, "values": {"mean_charges_e": {"Ba": 1.56, "Bi": 1.28, "B": 1.8, "S": -1.16}, "charges_of_unlike_sites_e": {"S1": -1.25, "S2": -1.07, "S3": -1.16}, "mean_basin_volumes_Å3": {"Ba": 27.1, "Bi": 25.3, "B": 4.0, "S": 30.6}}, "ground_state": {"method": "r²SCAN", "program": "our DFT code", "energy_above_hull_meV_per_atom": 0, "magnetic_order": "none"}, "run_times": {"this_property": ["Our DFT code, r²SCAN single point with Bader charges (14 atoms, 96 k-points): 30 s on 4 vCPUs (Intel Xeon)."]}}